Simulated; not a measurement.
{"formula": "BaCu4F12", "space_group": "Im-3m", "property": "electric field gradients and quadrupole couplings", "method": {"name": "r²SCAN", "program": "dft", "known_error": "In our tests on 74 crystals, none a known magnet or with a U, 83 quadrupole couplings lay typically 10% from the measured ones, but small ones can be far off, and in four salts with nearly degenerate d orbitals Fe's Mössbauer splittings were mostly 1.6 to 3 times too large."}, "notes": ["The gradients are for atoms at rest. Vzz is the tensor's principal value of largest size. A coupling is the size of eQVzz/h, for the isotope's tabulated quadrupole moment Q (Stone, IAEA, INDC(NDS)-0833, 2021).", "The remaining notes are on the crystal's structure and ground state.", "Without a U, r²SCAN can turn an insulating oxide or halide with moments into a metal.", "r²SCAN can give a metal moments that are too large, or that the real one lacks, and can choose the wrong order."], "caution": "Some of these results are doubtful; see the notes after them.", "structure": {"cell": {"a": 7.769}, "sites": [["Ba", "2a", 0, 0, 0], ["Cu", "8c", 0.25, 0.25, 0.25], ["F", "24h", 0, 0.2459, 0.2459]], "relaxed_in": "r²SCAN", "starting_structure": "a calculated one from the Alexandria database"}, "values": {"sites": {"Ba": {"Vzz_1e21_V_per_m2": 2.81, "asymmetry": 0.0, "isotope": "137Ba", "quadrupole_coupling_size_MHz": 16.0, "highest_NQR_line_MHz": 8.01}, "Cu": {"Vzz_1e21_V_per_m2": -14.2, "asymmetry": 0.03, "Vzz_axis": "along ⟨100⟩ (towards a neighbouring F)", "isotope": "63Cu", "quadrupole_coupling_size_MHz": 75.4, "highest_NQR_line_MHz": 37.7}, "F": {"Vzz_1e21_V_per_m2": 19.8, "asymmetry": 0.12}}}, "ground_state": {"method": "r²SCAN", "program": "dft", "energy_above_hull_meV_per_atom": 50, "magnetic_order": "antiferromagnetic", "kind_of_order_is_decided_in_this_method": false}, "notes_on_the_results": {"notes": ["Among the atoms of Cu, Vzz lies along 4 different directions.", "By Löwdin's projections, Cu's d orbitals hold 8.95 electrons, and dxy + dx²−y² − (dxz + dyz)/2 − dz² is −0.34, with z along the axis of Vzz. These counts move charge from anions to cations, so they compare only between sites with like neighbours, and to about 0.03 electron. A positive imbalance makes Vzz more positive, but uneven p orbitals, which aren't counted, often outweigh it.", "At Ba and F, a coarser mesh of k-points may change the gradient by up to a quarter, or by 0.04 × 10²¹ V/m² where it is small.", "The gradients are those of the magnetic state, whose order, uneven filling of the orbitals or slight distortion can give a site a gradient or an asymmetry that the structure's symmetry forbids. Where it makes a site's atoms differ, the largest is given. Vzz runs from +17.5 to +19.8 at F. An NQR line leaves out the hyperfine field of that order, which would split it.", "The remaining notes are on the crystal's structure and ground state.", "The magnetic order is in doubt, since the runs that ranked the orders may have filled the orbitals differently.", "In its magnetic order, a distortion strains the crystal by up to 2.3%, which is averaged out in the structure that is given."]}, "run_times": {"this_property": ["r²SCAN single point with electric field gradients, 2 runs (17 atoms, spin-polarised): 52 s (8×8×8 k-mesh) and 69 s (864 k-points) on 16 vCPUs (AMD EPYC).", "r²SCAN single point (17 atoms, 864 k-points, spin-polarised): 94 s on 16 vCPUs (AMD EPYC).", "Together these used 57 vCPU-minutes."]}}